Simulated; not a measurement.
{"formula": "ZnSnO3", "space_group": "R-3", "property": "vacancy", "of": {"defect": "Sn vacancy", "charge": 0}, "method": {"name": "r²SCAN supercell, relaxed in a fixed cell", "program": "dft", "known_error": "In 25 pure metals the vacancy's energy was 0.3 eV from the measured one on average and up to 1.1 eV off, and five vacancies other than O's in compounds with a gap were 0.2 to 1.1 eV too low; no alloy or metallic compound was checked, and of magnetic compounds only two oxides, whose O vacancies were 0.3 and 0.9 eV too high."}, "notes": ["It is in a supercell of 80 atoms that repeats every 10.6 Å.", "In the compound the chemical potential of Sn is at most its element's, and wherever it is lower, the vacancy costs less by as much.", "Only the neutral defect was calculated, though in a crystal with a gap a charged one may cost less.", "The values leave out spin–orbit coupling.", "The remaining notes are on the crystal's structure and ground state.", "A real form can lie above another if it is made at high pressure or temperature. DFT can also misrank two forms, as r²SCAN puts rutile above anatase, and hcp Co above bcc.", "The gap of an oxide of Zn, Cd, In or tetravalent Sn in r²SCAN is often half the real one."], "caution": "Some of these results are doubtful; see the notes after them.", "values": {"formation_energy_with_its_atom_put_in_its_element_eV": 9.75, "element_as": "grey Sn (space group Fd-3m)", "change_of_net_moment_muB": 0.0}, "structure": {"cell": {"a": 5.3, "c": 14.058}, "sites": [["Zn", "6c", 0, 0, 0.1351], ["Sn", "6c", 0, 0, 0.3503], ["O", "18f", 0.0074, 0.3061, 0.2519]], "relaxed_in": "r²SCAN", "starting_structure": "a calculated one from the Materials Project"}, "ground_state": {"method": "r²SCAN", "program": "dft", "energy_above_hull_meV_per_atom": 55, "magnetic_order": "none"}, "notes_on_the_results": {"notes": ["With no atom moved, it would take 13.56 eV in a run without spin, and perhaps far less with spin.", "Relaxing moves the nearest atoms: 6 O by between 1.00 Å inwards and 0.31 Å outwards. That counts only the distance from the site, and the whole move is up to 2.03 Å. The distances that shorten by 0.4 Å or more, to under 3.6 Å, are 2 O–O from 3.16 to 1.47 Å, 1 Sn–Zn from 3.98 to 3.53 Å, 1 O–Sn from 3.77 to 3.14 Å, 1 O–Sn from 4.87 to 3.20 Å, 1 O–Sn from 3.95 to 3.23 Å, 1 O–Zn from 4.84 to 3.02 Å and 7 more, which may include new bonds.", "The crystal's gap in r²SCAN is 2.20 eV, and the vacancy leaves 4.0 electrons in it, about 0.5 eV above the valence band, and 2.0 electrons in it, about 0.9 eV above the valence band. Further filled levels lie up to about 0.3 eV above the valence band.", "A learned potential (PET-OMat) gave DFT its first guess. It also pushed the atoms around this vacancy to look for other minima, and the lowest that it reached in that way led DFT to a higher form. Eight further starting structures for DFT had a new bond or two between the vacancy's anions, or one anion moved into the empty site. One of the second kind gave the lowest form. Also relaxed: the same site from a starting structure with bonded anions, 0.15 eV higher (its largest move is O's 1.90 Å, its shortest new contact is O–O at 1.37 Å and its highest filled level lies about 0.7 eV above the valence band); the same site from a pushed guess, 0.36 eV higher (its largest move is O's 1.06 Å, its shortest new contact is O–O at 1.34 Å and its highest filled level lies about 0.5 eV above the valence band); the same site from its first guess, 0.95 eV higher (its largest move is Zn's 0.38 Å and its highest filled level lies about 0.3 eV above the valence band); the same site from a starting structure with bonded anions, 1.03 eV higher; the same site from a starting structure with bonded anions, 2.79 eV higher; the same site from a starting structure with bonded anions, 2.86 eV higher.", "The remaining notes are on the crystal's structure and ground state.", "Another structure of this formula, one from the Materials Project in space group R3c, lies 23 meV per atom below the crystal."]}, "run_times": {"this_property": ["The learned potential PET-OMat, relaxations of a supercell with a vacancy (79 atoms, 1 defect position): 40 s on 16 vCPUs (Intel Xeon).", "r²SCAN relaxation in a fixed cell, 16 runs (9 k-points): from 21 s (79 atoms, 5 steps) to 1.8 min (79 atoms, spin-polarised, 8 steps) on 16 vCPUs (AMD EPYC), summing to 18 min.", "r²SCAN single point, 30 runs (79 atoms): from 14 s (9 k-points) to 1.7 min (9 k-points, spin-polarised) on 16 vCPUs (AMD EPYC), summing to 21 min.", "r²SCAN single point, 2 runs (10 atoms): 5 s (72 k-points) and 6 s (128 k-points) on 4 vCPUs (AMD EPYC).", "Together these used 11 vCPU-hours.", "Its runs, timed or not, include those on the perfect crystal, but not any shared ones behind its element's energy."]}}